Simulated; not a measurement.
{"formula": "AgF", "space_group": "Fm-3m", "property": "relaxed structure and ground state", "method": {"name": "r²SCAN", "program": "VASP 6.6.1", "in_general": "The crystal is relaxed with density functional theory in VASP, a plane-wave PAW code, using r²SCAN, a meta-GGA functional, with spin. DFT starts from a learned potential's guess (PET-MAD or PET-OMat) where that lies near the starting structure, and from the starting structure too where the guess goes far. A few collinear magnetic orders are tried wherever a moment survives, and the relaxation keeps the starting symmetry unless such an order lowers it. All this is at 0 K, for perfectly ordered crystals, without zero-point energy, spin–orbit coupling, a Hubbard U or long-range dispersion forces. VASP gives the energies, forces and stresses, and our own optimiser moves the atoms and the cell, with the stress corrected for the finite cutoff."}, "structure": {"cell": {"a": 4.921}, "sites": [["Ag", "4a", 0, 0, 0], ["F", "4b", 0.5, 0.5, 0.5]], "relaxed_in": "r²SCAN", "starting_structure": "a measured one from the Crystallography Open Database", "before_relaxation": {"space_group": "Fm-3m", "cell": {"a": 4.92}, "sites": [["Ag", "4a", 0, 0, 0], ["F", "4b", 0.5, 0.5, 0.5]]}}, "values": {"volume_Å3_per_atom": 14.9, "density_g_per_cm3": 7.07, "formation_energy_eV_per_atom": -1.147, "cohesive_energy_eV_per_atom": 3.0, "band_gap_eV": 0.0, "magnetic_order": "none"}, "measured": ["Measured at an unlisted temperature: a = 4.920 Å (Wyckoff, Crystal Structures, volume 1, 1963; COD 9008598). The relaxed volume is 0.1% larger."], "notes_on_the_results": {"notes": ["Relaxed AgF: space group Fm-3m, 2 atoms in the primitive cell, 14.90 Å³ per atom, 7.07 g/cm³", "Neighbours: Ag has 6 F at 2.46 Å [AgF₆ octahedron]. F has 6 Ag at 2.46 Å. The shortest Ag–Ag distance is 3.48 Å.", "Formation energy: −1.147 eV per atom, from fcc Ag (space group Fm-3m) and F₂ molecules.", "Cohesive energy: 3.00 eV per atom, from free atoms. The elements' own are Ag 2.87, F 0.84.", "Magnetism: no moments. No lower state came from starting with parallel or opposed spins.", "Band gap (r²SCAN): none, or under 0.05 eV, as the valence and conduction bands touch or nearly do. The density of states at the Fermi level, averaged over about 0.1 eV, is 0.05 per eV per atom."]}, "run_times": {"this_calculation": ["VASP, r²SCAN single point, 6 runs (light settings): from 14 s (2 atoms, 8×8×8 k-mesh) to 63 s (4 atoms, 256 k-points, spin-polarised) on 4 vCPUs (AMD EPYC), summing to 3.2 min.", "The learned potential PET-OMat, finite-difference Hessian to precondition DFT's relaxation, 2 runs (2 atoms): 10 s each on 4 vCPUs (AMD EPYC).", "VASP, r²SCAN relaxation, 2 runs (2 atoms, 3 steps): 85 s (12×12×12 k-mesh) and 1.9 min (15×15×15 k-mesh) on 4 vCPUs (AMD EPYC).", "VASP, r²SCAN single point with band energies (2 atoms, 11×11×11 k-mesh, bands at 531 k-points): 94 s on 4 vCPUs (AMD EPYC).", "Together these used 34 vCPU-minutes."]}}